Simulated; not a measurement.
{"formula": "Hf3Ni2Cu4", "space_group": "P-62m", "property": "optical response and colour of a metal", "method": {"name": "r²SCAN", "program": "dft", "known_error": "In our tests on 21 metals, its reflectance near 633 nm missed the measured one by 4 percentage points in the median, but by 19 to 28 in copper, TiN and AuAl₂, and in an earlier test by 38 in VN."}, "notes": ["The spectrum is that of independent particles, without local fields or spin–orbit coupling. The free electrons' damping isn't calculated, but taken as 0.1 eV. The transitions between bands are smeared by 0.1 eV, and their lifetimes, which would smooth peaks and dips, are left out.", "A reflectance is a flat surface's at normal incidence, and the colour is that of its mirror reflection in daylight. They and ε are means over polarisations. The film is free-standing and has that mean ε, and the sunlight is AM1.5G. The sphere is far smaller than the wavelength, and a value for a range is a mean over photon energy. The dip is the lowest clear local minimum from 390 to 750 nm, and its place is only rough.", "r²SCAN puts the filled d bands of Cu too high, so any transitions from them begin too low, in a true metal by some tenths of an eV.", "The lowest plasmon is taken as the first energy at which ε₁ rises through zero with an ε₂ under 2, or under 5 if that zero is sharp. The strongest peak of energy loss can lie far higher. Over 8 eV ε₁ often grazes zero, so the plasmon can be many eV wide, and another zero could have counted. Its energy hasn't been tested against measurement."], "values": {"unscreened_plasma_energy_of_free_electrons_eV": 3.85, "least_unscreened_plasma_energy_over_polarisations_eV": 2.81, "polarisation_of_plasmon_and_onset": "along c", "lowest_plasmon_eV": 14.31, "interband_onset_eV": null, "reflectance_percent": {"450 nm": 51, "550 nm": 48, "633 nm": 52, "650 nm": 52}, "permittivity_at_633_nm": {"ε1": -0.3, "ε2": 16}, "dip_in_reflectance": {"wavelength_nm": 570, "reflectance_percent": 47}, "interband_ε2": {"0.5 eV": 111, "0.75 eV": 70, "1 eV": 38, "1.25 eV": 32, "1.5 eV": 18, "2 eV": 15, "3 eV": 17, "5 eV": 8.4}, "plasmonic_quality_−ε1/ε2_at_633_nm": 0.02, "colour_CIELAB": {"L*": 75, "a*": 2, "b*": -3, "C*": 4}, "sunlight_absorbed_by_an_opaque_piece_percent": 39, "daylight_through_a_10_nm_film_percent": 27, "width_of_hyperbolic_range_eV": 0.0, "absorption_of_a_small_sphere_in_water_um2_per_um3": {"400 to 700 nm": 15, "700 to 1350 nm": 5.6}, "mean_interband_ε2_from_800_to_2500_nm": 49}, "structure": {"cell": {"a": 6.74, "c": 3.334}, "sites": [["Hf", "3f", 0.4092, 0, 0], ["Ni", "2d", "1/3", "2/3", 0.5], ["Cu", "1a", 0, 0, 0], ["Cu", "3g", 0.7408, 0, 0.5]], "relaxed_in": "r²SCAN", "starting_structure": "a guess, made by putting other elements into another crystal's structure, and relaxing or resizing it with learned potentials"}, "ground_state": {"method": "r²SCAN", "program": "dft", "energy_above_hull_meV_per_atom": 8, "magnetic_order": "none"}, "notes_on_the_results": {"notes": ["The free electrons' plasma energy is 3.85 eV (2.8 across c and 5.4 along c). The plasmon is given for light polarised along c, where the crystal conducts best. That polarisation's ε₁ first rises through zero at 2.13 eV, but with an ε₂ of 12 that is too damped to count as a plasmon. The lowest zero that is sharp, or has little loss, is the plasmon at 14.31 eV.", "Up to 8 eV, the mean ε₂ of the transitions between bands has a local peak of 18 at 2.5 eV. For light polarised along c, the ε₂ of the transitions between bands is already over 1 at 0.3 eV, the lowest energy that is looked at, so no onset is given. A clear window, in which it stays under 1 just above the plasmon, is looked for only where the plasmon lies under 5 eV.", "At 633 nm, by axis, ε is 2.3 + 18i across c and −5.5 + 11i along c. Depending on the polarisation, it reflects 50% across c and 57% along c, a contrast of 6 points by the unrounded values.", "The absorption of a small sphere of it in water has no strong, clear peak between 0.5 and 5 eV, but rises to 63 μm² per μm³ by 5 eV. The sphere's plasmon needs ε₁ near −3.5 and a small ε₂.", "From 2.51 eV to 2.96 eV, ε₁ is negative for one polarisation and positive for another, and that is the widest of several such stretches. But to count as hyperbolic it has to be larger in size than ε₂ in both, and no such range is 0.05 eV wide. Within that stretch it comes nearest at 2.84 eV, where ε is 0.90 + 17i across c and −3.5 + 16i along c."]}, "run_times": {"this_property": ["r²SCAN single point with independent-particle optics (9 atoms, 637 k-points, 164 bands, k·p interpolation between the k-points): 2.2 min on 4 vCPUs (AMD EPYC)."]}}